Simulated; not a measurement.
{"series": "Tl on In in In₂O₃", "what_changes": "the dopant's concentration, and with it the shape of its ordered array", "about": "These values are gathered from the members' own records, and the series may have further members that aren't given here. A pair of members is compared in the methods that have both. The methods disagree on it if two put it in opposite orders, each by more than any stated margin, and it's otherwise too close to tell if one is within that margin. Signs are counted likewise. A percentage is null where the mean size is within the margin. Agreement between methods doesn't show that they're right.", "quantities": [{"quantity": "free electrons for each dopant, with holes negative", "methods_and_checks": ["Plane-wave PAW calculations in VASP 6.6.1 (our patched build) of ordered supercells with the undoped lattice, on r²SCAN's structures (with rVV10 in a layered host), with no spin–orbit coupling. Our own script unfolds their bands onto the host's."], "members": [{"member": "1.56% of the In sites (4.8×10²⁰ cm⁻³)", "note": "It takes the site In 24d, beside 6 O. Another site or form lies close, and the other methods might prefer it. In r²SCAN, TASK and LAK other states lie between the host's edges, so the cell's own gap is narrower.", "r²SCAN": 0.0, "TASK": 0.0, "LAK": 0.0}, {"member": "3.12% of the In sites (9.5×10²⁰ cm⁻³)", "note": "It takes the site In 24d, beside 6 O. Another site or form lies close, and the other methods might prefer it. In HSE06, r²SCAN, TASK and LAK other states lie between the host's edges, so the cell's own gap is narrower.", "HSE06": 0.0, "r²SCAN": 0.0, "TASK": 0.0, "LAK": 0.0}, {"member": "6.25% of the In sites (1.9×10²¹ cm⁻³)", "note": "It takes the site In 24d, beside 6 O. Another site or form lies close, and the other methods might prefer it. In HSE06, r²SCAN, TASK and LAK other states lie between the host's edges, so the cell's own gap is narrower.", "HSE06": 0.0, "r²SCAN": 0.0, "TASK": 0.0, "LAK": 0.0}], "agreement": {"margin": 0.15, "all methods": {"on_each_member's_sign": {"agree": 0, "disagree": 0, "too_close_to_tell": 3}, "on_each_pair's_order": {"agree": 0, "disagree": 0, "too_close_to_tell": 3}}, "TASK against r²SCAN": {"on_each_member's_sign": {"agree": 0, "disagree": 0, "too_close_to_tell": 3}, "on_each_pair's_order": {"agree": 0, "disagree": 0, "too_close_to_tell": 3}, "mean_difference": 0.0, "mean_absolute_difference_as_percent_of_the_mean_size": null, "mean_absolute_difference_in_changes_between_members_as_percent_of_their_mean_size": null}, "LAK against r²SCAN": {"on_each_member's_sign": {"agree": 0, "disagree": 0, "too_close_to_tell": 3}, "on_each_pair's_order": {"agree": 0, "disagree": 0, "too_close_to_tell": 3}, "mean_difference": 0.0, "mean_absolute_difference_as_percent_of_the_mean_size": null, "mean_absolute_difference_in_changes_between_members_as_percent_of_their_mean_size": null}, "HSE06 against r²SCAN": {"on_each_member's_sign": {"agree": 0, "disagree": 0, "too_close_to_tell": 2}, "on_each_pair's_order": {"agree": 0, "disagree": 0, "too_close_to_tell": 1}, "mean_difference": 0.0, "mean_absolute_difference_as_percent_of_the_mean_size": null, "mean_absolute_difference_in_changes_between_members_as_percent_of_their_mean_size": null}}}, {"quantity": "the gap between the cell's own filled and empty bands, at the undoped lattice, in eV", "methods_and_checks": ["Plane-wave PAW calculations in VASP 6.6.1 (our patched build) of ordered supercells with the undoped lattice, on r²SCAN's structures (with rVV10 in a layered host), with no spin–orbit coupling. Our own script unfolds their bands onto the host's. It's over the k-points that were run, and counts the dopant's own bands. It's negative where they overlap, and isn't given where the carriers are clearly free or a band is partly filled. "], "members": [{"member": "1.56% of the In sites (4.8×10²⁰ cm⁻³)", "note": "It takes the site In 24d, beside 6 O. Another site or form lies close, and the other methods might prefer it. In r²SCAN, TASK and LAK other states lie between the host's edges, so the cell's own gap is narrower.", "r²SCAN": 1.557, "TASK": 2.544, "LAK": 1.822}, {"member": "3.12% of the In sites (9.5×10²⁰ cm⁻³)", "note": "It takes the site In 24d, beside 6 O. Another site or form lies close, and the other methods might prefer it. In HSE06, r²SCAN, TASK and LAK other states lie between the host's edges, so the cell's own gap is narrower.", "HSE06": 2.442, "r²SCAN": 1.515, "TASK": 2.48, "LAK": 1.773}, {"member": "6.25% of the In sites (1.9×10²¹ cm⁻³)", "note": "It takes the site In 24d, beside 6 O. Another site or form lies close, and the other methods might prefer it. In HSE06, r²SCAN, TASK and LAK other states lie between the host's edges, so the cell's own gap is narrower.", "HSE06": 2.346, "r²SCAN": 1.425, "TASK": 2.346, "LAK": 1.677}], "agreement": {"margin": 0.01, "all methods": {"on_each_member's_sign": {"agree": 3, "disagree": 0}, "on_each_pair's_order": {"agree": 3, "disagree": 0}}, "TASK against r²SCAN": {"on_each_member's_sign": {"agree": 3, "disagree": 0}, "on_each_pair's_order": {"agree": 3, "disagree": 0}, "mean_difference": 0.958, "mean_absolute_difference_as_percent_of_the_mean_size": 63.9, "mean_absolute_difference_in_changes_between_members_as_percent_of_their_mean_size": 50.0}, "LAK against r²SCAN": {"on_each_member's_sign": {"agree": 3, "disagree": 0}, "on_each_pair's_order": {"agree": 3, "disagree": 0}, "mean_difference": 0.258, "mean_absolute_difference_as_percent_of_the_mean_size": 17.2, "mean_absolute_difference_in_changes_between_members_as_percent_of_their_mean_size": 9.8}, "HSE06 against r²SCAN": {"on_each_member's_sign": {"agree": 2, "disagree": 0}, "on_each_pair's_order": {"agree": 1, "disagree": 0}, "mean_difference": 0.924, "mean_absolute_difference_as_percent_of_the_mean_size": 62.9, "mean_absolute_difference_in_changes_between_members_as_percent_of_their_mean_size": 6.7}}}, {"quantity": "the change in the gap between the host's band edges, at the undoped lattice, in eV", "methods_and_checks": ["Plane-wave PAW calculations in VASP 6.6.1 (our patched build) of ordered supercells with the undoped lattice, on r²SCAN's structures (with rVV10 in a layered host), with no spin–orbit coupling. Our own script unfolds their bands onto the host's. None of these functionals has the carriers' dynamical screening, which narrows a real doped crystal's gap, and only the hybrid has part of their exchange. The gap's narrowing by carriers missed our check: for Si in β-Ga₂O₃ and Zn in GaAs, HSE06 gave only about 12% of that inferred from measurements, and the meta-GGAs about 5%. For 11 isovalent dopants in tetrahedral hosts and In₂O₃, HSE06's change of gap, with the lattice free, always had the measured sign, and a median error of 0.02 eV, or 18% (15 to 34% in the meta-GGAs). It missed our check on the differences between one host's dopants. The array's shape matters. For 147 dopants in two shapes of cell, scaled to one concentration, r²SCAN's change of gap differed by a median of 0.012 eV (28% of it), and for one in ten by over 0.04 eV, or more than its own size. The edges are the host's own, at 0.19 of the way from Γ to H and at Γ, and each is the mean of any states that the dopant splits, at one k-point of the cell. Its own states, a split-off one or another valley may lie further into the gap."], "members": [{"member": "1.56% of the In sites (4.8×10²⁰ cm⁻³)", "note": "It takes the site In 24d, beside 6 O. Another site or form lies close, and the other methods might prefer it. In r²SCAN, TASK and LAK other states lie between the host's edges, so the cell's own gap is narrower.", "r²SCAN": -0.039, "TASK": -0.07, "LAK": -0.043}, {"member": "3.12% of the In sites (9.5×10²⁰ cm⁻³)", "note": "It takes the site In 24d, beside 6 O. Another site or form lies close, and the other methods might prefer it. In HSE06, r²SCAN, TASK and LAK other states lie between the host's edges, so the cell's own gap is narrower.", "HSE06": -0.078, "r²SCAN": -0.075, "TASK": -0.132, "LAK": -0.082}, {"member": "6.25% of the In sites (1.9×10²¹ cm⁻³)", "note": "It takes the site In 24d, beside 6 O. Another site or form lies close, and the other methods might prefer it. In HSE06, r²SCAN, TASK and LAK other states lie between the host's edges, so the cell's own gap is narrower.", "HSE06": -0.151, "r²SCAN": -0.145, "TASK": -0.24, "LAK": -0.159}], "agreement": {"margin": 0.01, "all methods": {"on_each_member's_sign": {"agree": 3, "disagree": 0}, "on_each_pair's_order": {"agree": 3, "disagree": 0}}, "TASK against r²SCAN": {"on_each_member's_sign": {"agree": 3, "disagree": 0}, "on_each_pair's_order": {"agree": 3, "disagree": 0}, "mean_difference": -0.061, "mean_absolute_difference_as_percent_of_the_mean_size": 70.7, "mean_absolute_difference_in_changes_between_members_as_percent_of_their_mean_size": 60.4}, "LAK against r²SCAN": {"on_each_member's_sign": {"agree": 3, "disagree": 0}, "on_each_pair's_order": {"agree": 3, "disagree": 0}, "mean_difference": -0.00833, "mean_absolute_difference_as_percent_of_the_mean_size": 9.7, "mean_absolute_difference_in_changes_between_members_as_percent_of_their_mean_size": 9.4}, "HSE06 against r²SCAN": {"on_each_member's_sign": {"agree": 2, "disagree": 0}, "on_each_pair's_order": {"agree": 1, "disagree": 0}, "mean_difference": -0.0045, "mean_absolute_difference_as_percent_of_the_mean_size": 4.1, "mean_absolute_difference_in_changes_between_members_as_percent_of_their_mean_size": 4.3}}}, {"quantity": "the change in the gap once the lattice is free, in eV", "methods_and_checks": ["Plane-wave PAW calculations in VASP 6.6.1 (our patched build) of ordered supercells with the undoped lattice, on r²SCAN's structures (with rVV10 in a layered host), with no spin–orbit coupling. Our own script unfolds their bands onto the host's. None of these functionals has the carriers' dynamical screening, which narrows a real doped crystal's gap, and only the hybrid has part of their exchange. The gap's narrowing by carriers missed our check: for Si in β-Ga₂O₃ and Zn in GaAs, HSE06 gave only about 12% of that inferred from measurements, and the meta-GGAs about 5%. For 11 isovalent dopants in tetrahedral hosts and In₂O₃, HSE06's change of gap, with the lattice free, always had the measured sign, and a median error of 0.02 eV, or 18% (15 to 34% in the meta-GGAs). It missed our check on the differences between one host's dopants. The array's shape matters. For 147 dopants in two shapes of cell, scaled to one concentration, r²SCAN's change of gap differed by a median of 0.012 eV (28% of it), and for one in ten by over 0.04 eV, or more than its own size. The edges are the host's own, at 0.19 of the way from Γ to H and at Γ, and each is the mean of any states that the dopant splits, at one k-point of the cell. Its own states, a split-off one or another valley may lie further into the gap. To that is added the undoped host's change of gap, in r²SCAN, under the strain that would free the doped cell."], "members": [{"member": "1.56% of the In sites (4.8×10²⁰ cm⁻³)", "note": "It takes the site In 24d, beside 6 O. Another site or form lies close, and the other methods might prefer it. In r²SCAN, TASK and LAK other states lie between the host's edges, so the cell's own gap is narrower.", "r²SCAN": -0.051, "TASK": -0.082, "LAK": -0.055}, {"member": "3.12% of the In sites (9.5×10²⁰ cm⁻³)", "note": "It takes the site In 24d, beside 6 O. Another site or form lies close, and the other methods might prefer it. In HSE06, r²SCAN, TASK and LAK other states lie between the host's edges, so the cell's own gap is narrower.", "HSE06": -0.101, "r²SCAN": -0.099, "TASK": -0.156, "LAK": -0.106}, {"member": "6.25% of the In sites (1.9×10²¹ cm⁻³)", "note": "It takes the site In 24d, beside 6 O. Another site or form lies close, and the other methods might prefer it. In HSE06, r²SCAN, TASK and LAK other states lie between the host's edges, so the cell's own gap is narrower.", "HSE06": -0.197, "r²SCAN": -0.192, "TASK": -0.286, "LAK": -0.205}], "agreement": {"margin": 0.01, "all methods": {"on_each_member's_sign": {"agree": 3, "disagree": 0}, "on_each_pair's_order": {"agree": 3, "disagree": 0}}, "TASK against r²SCAN": {"on_each_member's_sign": {"agree": 3, "disagree": 0}, "on_each_pair's_order": {"agree": 3, "disagree": 0}, "mean_difference": -0.0607, "mean_absolute_difference_as_percent_of_the_mean_size": 53.2, "mean_absolute_difference_in_changes_between_members_as_percent_of_their_mean_size": 44.7}, "LAK against r²SCAN": {"on_each_member's_sign": {"agree": 3, "disagree": 0}, "on_each_pair's_order": {"agree": 3, "disagree": 0}, "mean_difference": -0.008, "mean_absolute_difference_as_percent_of_the_mean_size": 7.0, "mean_absolute_difference_in_changes_between_members_as_percent_of_their_mean_size": 6.4}, "HSE06 against r²SCAN": {"on_each_member's_sign": {"agree": 2, "disagree": 0}, "on_each_pair's_order": {"agree": 1, "disagree": 0}, "mean_difference": -0.0035, "mean_absolute_difference_as_percent_of_the_mean_size": 2.4, "mean_absolute_difference_in_changes_between_members_as_percent_of_their_mean_size": 3.2}}}, {"quantity": "the lattice's mean linear strain over the dopants' density, in Å³", "methods_and_checks": ["r²SCAN in VASP 6.6.1 (our patched build): the stress of an ordered supercell, relaxed at the undoped lattice, over the host's stiffness. Against measured lattices, for 17 dopants in Si, Ge, diamond, GaAs, GaSb and two oxides, the median error in the strain over the dopants' density was 0.25 Å³, or 9%, with every sign right, which passed our check. In those oxides, Nb's in SrTiO₃ was 1% too large, and Sn's in In₂O₃ 37% too small. It has no layered host."], "members": [{"member": "1.56% of the In sites (4.8×10²⁰ cm⁻³)", "note": "It takes the site In 24d, beside 6 O. Another site or form lies close, and the other methods might prefer it. In r²SCAN, TASK and LAK other states lie between the host's edges, so the cell's own gap is narrower.", "r²SCAN": 1.45}, {"member": "3.12% of the In sites (9.5×10²⁰ cm⁻³)", "note": "It takes the site In 24d, beside 6 O. Another site or form lies close, and the other methods might prefer it. In HSE06, r²SCAN, TASK and LAK other states lie between the host's edges, so the cell's own gap is narrower.", "r²SCAN": 1.45}, {"member": "6.25% of the In sites (1.9×10²¹ cm⁻³)", "note": "It takes the site In 24d, beside 6 O. Another site or form lies close, and the other methods might prefer it. In HSE06, r²SCAN, TASK and LAK other states lie between the host's edges, so the cell's own gap is narrower.", "r²SCAN": 1.44}]}]}